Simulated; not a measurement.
{"formula": "RaNb5O8", "space_group": "P4/m", "property": "electric field gradients and quadrupole couplings", "method": {"name": "r²SCAN", "program": "dft", "known_error": "In our tests on 74 crystals, 83 quadrupole couplings of various elements lay typically 10% from the measured ones, and within 25% four times in five, though small ones can be far off."}, "notes": ["The gradients are for atoms at rest. Vzz is the tensor's principal value of largest size. A coupling is the size of eQVzz/h, for the isotope's tabulated quadrupole moment Q (Stone, IAEA, INDC(NDS)-0833, 2021). A site's number counts its element's sites in the structure's order.", "We haven't compared a gradient at Ra with measurement, so the known error doesn't cover it.", "The values leave out spin–orbit coupling.", "The remaining notes are on the crystal's structure and ground state.", "Nearly all the compounds of Ra from which the hull is built are copies of like elements' compounds, so a missing competing phase is likelier than usual."], "caution": "Some of these results are doubtful; see the notes after them.", "values": {"sites": {"Ra": {"Vzz_1e21_V_per_m2": 15.1, "asymmetry": 0.0}, "Nb1": {"Vzz_1e21_V_per_m2": -14.5, "asymmetry": 0.0, "Vzz_axis": "along c", "isotope": "93Nb", "quadrupole_coupling_size_MHz": 112, "highest_NQR_line_MHz": 18.7}, "Nb2": {"Vzz_1e21_V_per_m2": -4.81, "asymmetry": 0.09, "Vzz_axis": "at right angles to c (towards a neighbouring O)", "isotope": "93Nb", "quadrupole_coupling_size_MHz": 37.2, "highest_NQR_line_MHz": 6.2}, "O1": {"Vzz_1e21_V_per_m2": -1.62, "asymmetry": 0.55, "isotope": "17O", "quadrupole_coupling_size_MHz": 1.0, "highest_NQR_line_MHz": 0.285}, "O2": {"Vzz_1e21_V_per_m2": 2.6, "asymmetry": 0.92, "isotope": "17O", "quadrupole_coupling_size_MHz": 1.61, "highest_NQR_line_MHz": 0.432}}}, "structure": {"cell": {"a": 6.664, "c": 4.127}, "sites": [["Ra", "1a", 0, 0, 0], ["Nb", "1c", 0.5, 0.5, 0], ["Nb", "4k", 0.2132, 0.402, 0.5], ["O", "4j", 0.2063, 0.3883, 0], ["O", "4k", 0.0999, 0.6944, 0.5]], "relaxed_in": "r²SCAN", "starting_structure": "a guess, made by putting other elements into another crystal's structure, with its cell estimated from like compounds, by learned potentials and a fit to DFT's volumes"}, "ground_state": {"method": "r²SCAN", "program": "dft", "energy_above_hull_meV_per_atom": 0, "magnetic_order": "none"}, "notes_on_the_results": {"notes": ["By Löwdin's projections, Nb1's d orbitals hold 3.88 electrons, and dxy + dx²−y² − (dxz + dyz)/2 − dz² is −0.85, with z along the axis of Vzz; Nb2's d orbitals hold 3.58 electrons, and dxy + dx²−y² − (dxz + dyz)/2 − dz² is −0.57, with z along the axis of Vzz. These counts move charge from anions to cations, so they compare only between sites with like neighbours, and to about 0.03 electron. A positive imbalance makes Vzz more positive, but uneven p orbitals, which aren't counted, often outweigh it.", "At Ra, O1 and O2, a coarser mesh of k-points may change the gradient by up to a quarter, or by 0.04 × 10²¹ V/m² where it is small.", "Where the asymmetry is near 1, Vzz's sign and axis say little."]}, "run_times": {"this_property": ["r²SCAN single point with electric field gradients, 2 runs (14 atoms): 9 s (504 k-points) and 19 s (980 k-points) on 16 vCPUs (Intel Xeon).", "r²SCAN single point (14 atoms, 504 k-points): 16 s on 16 vCPUs (Intel Xeon).", "Together these used 12 vCPU-minutes."]}}